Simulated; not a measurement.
{"formula": "NbV2W", "space_group": "Fm-3m", "property": "orbital make-up of the electronic states", "method": {"name": "r²SCAN, with Löwdin's projections of the states", "program": "our DFT code", "known_error": "In our tests on 61 crystals, our DFT code and VASP agreed within 0.05 eV on a centre and 1 point on a share nine times in ten, but another choice of orbitals often changes a share by 10 to 60% of itself, and typically moves a centre by 0.1 eV, or by 0.3 for an early metal's d and 0.7 for a metal's p."}, "notes": ["Our DFT code projects the states on free atoms' orbitals, made orthogonal by Löwdin's method, and our own script averages over energy, so counts and shares are approximate.", "A shell's centre is the mean energy of the middle 80% of its filled states, over all its element's atoms, and its marks are the means around their 10% and 90% points. Its count includes its share of the bonds, so a formally empty shell has one too.", "Energies are from the Fermi level, and states are counted down to −17 eV. A shell may have gaps between its marks, so its centre is a mean and needn't be a level. Weight in a distant band can pull a mark far out, and the centre too.", "Densities of states are of both spins, and are converged to about 5%, except beside narrow peaks and in dips. Those at the Fermi level are averaged over about 0.1 eV, so beside a steep edge they take in its tail.", "The rest of the states lies in shells that aren't named, such as most elements' outer s, or in no orbital, as between the atoms. Most metals' empty p shells aren't projected on, so their neighbours' counts and shares take in part of that weight.", "These states are calculated without spin–orbit coupling, which would split W 5d."], "values": {"filled_shells": {"Nb 4d": {"electrons_per_atom": 4.4, "centre_eV": -1.94, "lower_mark_eV": -3.8, "upper_mark_eV": -0.4}, "V 3d": {"electrons_per_atom": 3.9, "centre_eV": -1.39, "lower_mark_eV": -3.3, "upper_mark_eV": -0.2}, "W 5d": {"electrons_per_atom": 5.0, "centre_eV": -2.03, "lower_mark_eV": -3.5, "upper_mark_eV": -0.5}}, "states_at_the_fermi_level_per_eV_per_atom": 1.26, "mean_states_per_eV_per_atom_in_ranges_from_the_fermi_level": {"−1.5 to 0 eV": 1.46, "−0.3 to 0 eV": 1.62, "0 to 0.3 eV": 1.04, "0 to 1.5 eV": 0.59}, "shares_at_the_fermi_level_percent": {"V 3d": 53, "Nb 4d": 19, "W 5d": 14, "the rest": 14}, "states_at_the_fermi_level_per_eV_per_atom_of_its_element": {"Nb 4d": 0.97, "V 3d": 1.35, "W 5d": 0.68}}, "structure": {"cell": {"a": 6.215}, "sites": [["Nb", "4a", 0, 0, 0], ["V", "8c", 0.25, 0.25, 0.25], ["W", "4b", 0.5, 0.5, 0.5]], "relaxed_in": "r²SCAN", "starting_structure": "a calculated one from the Alexandria database"}, "ground_state": {"method": "r²SCAN", "program": "our DFT code", "energy_above_hull_meV_per_atom": 80, "magnetic_order": "none"}, "notes_on_the_results": {"notes": ["Within 1.5 eV of the Fermi level the density of states, per eV and atom and averaged over about 0.1 eV, is highest (1.90) at −0.35 eV. It stays above half of that from −2.28 to +0.23 eV, which reaches beyond those 1.5 eV. Within 1.5 eV of the Fermi level it is lowest (0.36) at +0.90 eV."]}, "run_times": {"this_property": ["Our DFT code, r²SCAN single point with density of states (4 atoms, 10×10×10 k-mesh, 18×18×18 k-mesh for the density of states): 10 s on 4 vCPUs (AMD EPYC)."]}}